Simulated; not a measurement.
{"what": "Modifying a surface, as before an etch: added HF, on bare InP(110)", "coverage": "9 HF molecules in the cell, which is 6.1 per nm², or 3/2 for each (1×1) cell of the unreconstructed face", "series": "The coverage changes, through 1, 3, 6, 9 and 12 in the cell.", "method": "Plane-wave PAW DFT in our DFT code, with a smooth cutoff centred on 570 eV, a Γ-centred 3×3 mesh, a dipole correction, and Gaussian smearing of 0.02 eV, extrapolated to zero. Slabs and gases were relaxed in r²SCAN+rVV10. RPBE, rev-vdW-DF2 and HSE06 are single points on the r²SCAN+rVV10 structures and lattice, and of those only rev-vdW-DF2 has dispersion. The cell keeps the untreated lattice, so a modified layer can be strained. Energies have no zero-point, thermal or spin–orbit terms, and none is a barrier. Each slab's energy had a search for lower electronic states, spin-polarised ones included (a lighter one in HSE06). Each gas is the lowest of a few shapes, in each functional's own lowest spin, which needn't be the measured ground state.", "starting_surface": "In₃₀P₃₀, over 147.0 Å². The slab was cut from the bulk crystal, with 5 atomic layers and a bare, relaxed back. The lowest 2 are held.", "search": "Basin hopping with short anneals, on the learned potentials PET-MAD-XS and PET-MAD-S (1.6), which have no spin, tried 23,543 structures, with the added atoms on the surface, in its bonds and beneath it. From the lowest, 200 more were tried on another learned potential. The lowest structures on like materials and with other added elements were also tried here, first on a learned potential. The surface's own atoms could move, but none was added or lost. A structure didn't count if a molecule had come off (but for a hydride that hydrogen bonds hold), if two like added atoms had bonded, if one lay among the held atoms, or if it stood over 6 Å above the starting top. DFT calculated 20 of them and relaxed 14, with PET-MAD-S choosing the optimiser's steps. The lowest in this cell needn't be the real surface's form, nor one that it can reach.", "known_errors": "This kind's check against measurements passed for structures, and missed for energies and levels. In r²SCAN+rVV10, 25 bond lengths of adatoms on metals, Si and Ge were off by a mean 1.3% (0.03 Å), and the commonest site was right in all 30 layers, though for I on Ni(100) the lowest structure was a rebuilt one, and not the measured overlayer. It overbound H, O, Cl and I on metals by a mean 12% of the bond to the free atom (0.41 eV in 14 cases, against a mark of 8%), and by 28% in the four with a halogen. On those 14, rev-vdW-DF2 erred by 12% and RPBE by 5%. They take the lowest calculated coverage, which can be below the measured one. In r²SCAN+rVV10, eight changes of a work function, ionisation energy or electron affinity were off by a mean 38% (0.51 eV, against a mark of 25%), and 11 of 12 measured signs were right. The largest error was 87% (2.6 eV), for O on diamond, where the search found a rebuilt layer that the real surface needn't have. No binding energy was checked on a semiconductor. Against nine measured enthalpies of reactions among main-group gases, the bare electronic energies were off by a mean 2% (0.16 eV) in r²SCAN+rVV10, 8% in RPBE, 5% in rev-vdW-DF2 and 2% in HSE06. Against four of tungsten's fluorides, which also lack spin–orbit coupling, r²SCAN+rVV10 overbound by a mean 7% (0.9 eV). Removal energies haven't been checked against measurements, and aren't etch rates. They can jump by several eV between coverages, with how well the hole heals. Of about 1,600 whose remaining atoms another calculation also reached, a fifth were over 10% lower with the rest in its lowest known form. RPBE's removal energies can be far below the others'. In one test each on Si, TiN and HfO₂, relaxing the slabs in RPBE at its own volume raised them by 1, 5 and 19% (up to 0.65 eV), which closed under a fifth of that difference. A second search, twice as hard and from another seed, ended over 0.05 eV a cell above or below the first in 3 of 78 plain overlayers, and in 33 of 76 rebuilt layers. Those 33 differed by a median 3% of the mean reaction energy (0.04 eV), and four by over 10%. On the same structures and one k-point, VASP differed from our DFT code by a mean 0.7% in both 173 reaction energies (0.01 eV) and 100 removal energies (0.03 eV).", "lowest_structure_in_r²SCAN+rVV10": "The added atoms lie on the surface, and break none of its back bonds. Still whole: 3 of the 9 HF.", "reaction_energies_eV (negative is downhill)": [{"reaction": "HF(g) → HF(surface, split or whole)", "mean_from_the_starting_surface": {"r²SCAN+rVV10": -1.08, "RPBE": -0.58, "rev-vdW-DF2": -0.89, "HSE06": -0.8}, "methods_on_its_sign": "they agree", "mean_from_6_to_9_in_the_cell": {"r²SCAN+rVV10": -0.82, "RPBE": -0.32, "rev-vdW-DF2": -0.69, "HSE06": -0.6}}], "taking_off_an_atom": {"about": "The energy to take one atom of the surface into the gas, alone or with ligands from within 5 Å. PET-MAD-S ranked up to 12 unlike atoms that have enough within that reach, mostly with only their own and the nearest others, and DFT relaxed what the easiest of those left behind. That had no further search, so each value is an upper bound on its reaction's energy in this cell. A lone atom was taken from a modified site. Bonds and moves are net changes, since a like atom can drop into the hole. Only these products were tried.", "from_this_surface": [{"leaves_as": "InF(g)", "its_unpaired_electrons_in_r²SCAN+rVV10": 0, "energy_eV": {"r²SCAN+rVV10": 3.44, "RPBE": 1.66, "rev-vdW-DF2": 2.47, "HSE06": 2.83}, "methods_on_the_sign": "they agree", "bonds_cut": {"In–P": 3, "In–F": 2}, "net_bonds_gained_by_the_rest": {"P–P": 1, "F–H": -1}, "its_ligands": "It had 1 of its 1 ligand already.", "atoms_tried": 12, "largest_move_of_the_rest_Å": 2.21}, {"leaves_as": "InF₃(g)", "its_unpaired_electrons_in_r²SCAN+rVV10": 0, "energy_eV": {"r²SCAN+rVV10": 4.84, "RPBE": 3.0, "rev-vdW-DF2": 4.13, "HSE06": 4.21}, "methods_on_the_sign": "they agree", "bonds_cut": {"In–P": 3, "F–H": 2, "In–F": 3}, "net_bonds_gained_by_the_rest": {"P–P": 1, "In–H": 1}, "its_ligands": "It had 1 of its 3 ligands, and took 2 from other atoms.", "atoms_tried": 7, "largest_move_of_the_rest_Å": 2.34}, {"leaves_as": "PF₃(g)", "its_unpaired_electrons_in_r²SCAN+rVV10": 0, "energy_eV": {"r²SCAN+rVV10": 2.55, "RPBE": 0.95, "rev-vdW-DF2": 1.73, "HSE06": 1.68}, "methods_on_the_sign": "they agree", "bonds_cut": {"In–P": 3, "P–H": 1, "In–F": 4, "F–H": 1}, "net_bonds_gained_by_the_rest": {"In–H": 2}, "its_ligands": "It had none of its 3 ligands, and took 3 from other atoms.", "atoms_tried": 9, "largest_move_of_the_rest_Å": 1.7}], "from_the_starting_surface": [{"leaves_as": "In(g)", "its_unpaired_electrons_in_r²SCAN+rVV10": 1, "energy_eV": {"r²SCAN+rVV10": 5.54, "RPBE": 4.17, "rev-vdW-DF2": 4.62, "HSE06": 5.3}, "methods_on_the_sign": "they agree", "bonds_cut": {"In–P": 3}, "net_bonds_gained_by_the_rest": {"P–P": 2, "In–P": -2}, "atoms_tried": 2, "largest_move_of_the_rest_Å": 1.55, "with_the_rest_in_its_lowest_known_form": {"about": "Another calculation reached a lower structure of the remaining atoms, by taking InO off the surface with added O (1 in the cell). Getting there from this one may take several hops, which weren't calculated.", "energy_eV": {"r²SCAN+rVV10": 5.02, "RPBE": 3.9, "rev-vdW-DF2": 4.41, "HSE06": 4.75}}}]}, "the_modified_layer": {"about": "All in r²SCAN+rVV10, as means over each group. For the surface's own atoms, two numbers are the values before and after the modification. Bonds are judged by distance. A back bond joins two of the starting surface's atoms, other than H and terminal groups, and counts as broken once it's 25% longer or another atom has gone into it. ICOHP (more negative for a stronger covalent bond, and not a bond energy) and the bond order ICOBI come from our DFT code's own, still provisional projection, and compare only between bonds of the same elements. Bader's charges are left out where their basins are in doubt. Löwdin's depend on the projection, and show only trends.", "added_atoms": [{"atoms": "5 F, bonded to 1 H and 1 In", "height_over_those_Å": 0.7, "Bader_charge_e": -0.77, "Löwdin_charge_e": -0.47, "F–In": {"length_Å": 2.192, "range_Å": [2.11, 2.25], "ICOHP_eV": -3.01, "ICOBI": 0.31}, "F–H": {"length_Å": 1.132, "range_Å": [1.08, 1.21], "ICOHP_eV": -5.85, "ICOBI": 0.41}}, {"atoms": "2 F, bonded to 2 In", "height_over_those_Å": 0.52, "Bader_charge_e": -0.8, "Löwdin_charge_e": -0.54, "F–In": {"length_Å": 2.234, "range_Å": [2.16, 2.3], "ICOHP_eV": -2.72, "ICOBI": 0.28}}, {"atoms": "2 F, bonded to 1 In", "height_over_those_Å": 1.45, "Bader_charge_e": -0.76, "Löwdin_charge_e": -0.53, "F–In": {"length_Å": 2.042, "range_Å": [1.98, 2.11], "ICOHP_eV": -4.38, "ICOBI": 0.47}}, {"atoms": "6 H, bonded to 1 P", "height_over_those_Å": 1.1, "Bader_charge_e": -0.44, "Löwdin_charge_e": 0.09, "H–P": {"length_Å": 1.414, "ICOHP_eV": -6.59, "ICOBI": 0.95}}, {"atoms": "2 H, bonded to 2 F", "height_over_those_Å": 0.02, "Bader_charge_e": 0.73, "Löwdin_charge_e": 0.45, "H–F": {"length_Å": 1.146, "range_Å": [1.08, 1.21], "ICOHP_eV": -5.63, "ICOBI": 0.39}}, {"atoms": "1 H, bonded to 1 F", "height_over_those_Å": 0.07, "Bader_charge_e": 0.73, "Löwdin_charge_e": 0.45, "H–F": {"length_Å": 1.076, "ICOHP_eV": -6.74, "ICOBI": 0.46}}], "lowest_and_highest_added_atom_over_the_starting_top_Å": [0.27, 1.35], "mean_distance_to_the_nearest_like_added_atom_Å": {"F": 2.51, "H": 2.91}, "the_surface's_atoms": [{"atoms": "1 In, bonded to 1 F of the added atoms", "rise_Å": 0.28, "Bader_charge_e": [0.87, 1.16], "change_of_Löwdin_charge_e": 0.18, "back_bonds_an_atom": {"before": 3.0, "kept": 3.0}, "kept_back_bonds": {"to": "P", "length_Å": [2.512, 2.52], "ICOHP_eV": [-4.89, -4.72], "ICOBI": [0.911, 0.831]}}, {"atoms": "5 In, bonded to 2 F of the added atoms", "rise_Å": 0.48, "Bader_charge_e": [0.87, 1.4], "change_of_Löwdin_charge_e": 0.33, "back_bonds_an_atom": {"before": 3.0, "kept": 3.0}, "kept_back_bonds": {"to": "P", "length_Å": [2.512, 2.581], "ICOHP_eV": [-4.89, -4.23], "ICOBI": [0.911, 0.718]}}, {"atoms": "6 P, bonded to 1 H of the added atoms", "rise_Å": -0.28, "Bader_charge_e": [-0.83, -0.13], "change_of_Löwdin_charge_e": 0.18, "back_bonds_an_atom": {"before": 3.0, "kept": 3.0}, "kept_back_bonds": {"to": "In", "length_Å": [2.528, 2.577], "ICOHP_eV": [-4.8, -4.32], "ICOBI": [0.915, 0.743]}}], "broken_back_bonds_in_the_cell": 0}, "levels_eV": {"about": "The edges are the highest filled and lowest empty levels on the mesh, from the vacuum over the top face. The whole slab's are often states of its untreated back, so the upper half's take only levels with a third or more of their weight above about the starting slab's middle, and can jump by 1 eV or more as a level crosses that share. They are a thin slab's, which may be surface states, and aren't the bulk's ionisation energy or electron affinity.", "edges": {"r²SCAN+rVV10": {"before": {"whole_slab": [-5.41, -4.01], "upper_half": [-5.41, -4.01]}, "after": {"whole_slab": [-5.88, -4.37], "upper_half": [-5.88, -4.37]}}, "HSE06": {"before": {"whole_slab": [-5.6, -3.83], "upper_half": [-5.6, -3.83]}, "after": {"whole_slab": [-6.14, -4.25], "upper_half": [-6.14, -4.25]}}}, "rise_of_the_vacuum_level_over_the_held_atoms'_potential": {"r²SCAN+rVV10": 0.43, "RPBE": 0.48, "rev-vdW-DF2": 0.53, "HSE06": 0.51}}, "other_structures": {"others_that_r²SCAN+rVV10_relaxed_to_within_0.01_to_0.2_eV_a_cell": 2, "some_with_other_sites_or_bonds (which needn't be the next lowest)": [{"r²SCAN+rVV10_energy_above_this_one_eV_a_cell": 0.19, "added_atoms": "7 H bonded to 1 P; 4 F bonded to 1 H and 1 In; 2 F bonded to 1 In; 2 F bonded to 2 In; 2 H bonded to 2 F; 1 F bonded to 2 In, with at least one of those over 0.6 Å above it. Broken bonds of the surface's own: 1."}]}, "structure": {"about": "Relaxed in r²SCAN+rVV10, in Cartesian Å, and without its 36 deepest atoms.", "cell": [[12.486, 0.0, 0.0], [0.0, 11.772, 0.0], [0.0, 0.0, 28.0]], "added": ["F 8.95 4.67 12.13", "F 3.54 4.66 12.13", "H 10.16 4.66 12.10", "F 7.79 10.28 12.07", "F 11.23 4.60 12.04", "H 2.34 4.59 12.03", "F 1.00 10.47 11.99", "H 2.11 10.52 11.97", "F 1.27 4.50 11.90", "F 3.29 10.53 11.90", "H 10.45 2.37 11.66", "H 6.32 8.45 11.64", "H 6.19 2.14 11.62", "H 2.14 8.11 11.58", "H 2.02 2.22 11.56", "H 10.32 8.13 11.55", "F 10.61 10.43 11.19", "F 6.24 4.61 11.05"], "others": ["In 8.62 11.48 10.73", "In 12.48 5.84 10.62", "In 4.41 5.79 10.58", "In 8.08 5.80 10.57", "P 6.34 1.22 10.55", "P 6.25 7.55 10.55", "In 12.30 11.62 10.54", "P 10.38 1.54 10.53", "P 2.16 7.22 10.48", "P 10.32 7.21 10.47", "P 1.94 1.39 10.42", "In 4.10 0.09 10.41", "In 6.23 2.87 8.57", "P 12.46 4.44 8.50", "P 4.17 4.37 8.49", "In 10.41 8.78 8.46", "P 8.39 10.32 8.46", "P 8.27 4.40 8.46", "In 2.09 8.77 8.46", "P 4.14 10.29 8.44", "P 0.02 10.24 8.44", "In 10.38 3.00 8.43", "In 2.04 2.98 8.43", "In 6.29 8.92 8.41"]}, "run_times": ["r²SCAN+rVV10 relaxation of the starting surface in our DFT code, with other functionals' single points (60 atoms): 1,436 s on 16 vCPUs (AMD EPYC 9755).", "r²SCAN+rVV10 relaxations of a gas in our DFT code, with other functionals' single points, 5 runs (1 to 4 atoms): 107 to 1,851 s each on 8 vCPUs (AMD EPYC, Intel Xeon).", "relaxations with the treatment undone, on the learned potential PET-MAD-S (1.6): 29 s on 16 vCPUs (Intel Xeon).", "r²SCAN+rVV10 relaxations of the surfaces that products leave behind, in our DFT code, with other functionals' single points (59 atoms): 3,367 s on 16 vCPUs (AMD EPYC).", "HSE06 single points in our DFT code, from r²SCAN+rVV10's states (59 atoms): 3,872 s on 32 vCPUs (AMD EPYC 9755).", "basin hopping on the learned potentials PET-MAD-XS and PET-MAD-S (1.6), 2 runs (78 atoms): 2,069 to 3,545 s each on 16 vCPUs (AMD EPYC).", "random changes to structures, with no calculation: 4 s on 4 vCPUs (Intel Xeon).", "relaxations with a learned potential, and not DFT, 4 runs (78 atoms): 2 to 42 s each on one shared H100.", "r²SCAN+rVV10 relaxations of a coverage's candidates in our DFT code, with other functionals' single points (78 atoms): 6,218 s on 16 vCPUs (Intel Xeon).", "r²SCAN+rVV10 relaxations of the surfaces that products leave behind, in our DFT code, with other functionals' single points, 2 runs (76 atoms): 1,464 to 5,744 s each on 32 vCPUs (AMD EPYC, AMD EPYC 9755).", "HSE06 single points in our DFT code, from r²SCAN+rVV10's states, 2 runs (76 to 78 atoms): 56 to 159 s each on one H100."]}